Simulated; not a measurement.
{"title": "The resistivity that dilute C adds to LuSi", "method": "Plane-wave PAW DFT in our DFT code, at 570 eV with a Fermi–Dirac smearing of 0.1 eV. In a small cell of 64 sites, r²SCAN relaxed each defect from one or more shaken starts with no symmetry, and the lowest end was searched for lower electronic and magnetic states in each functional but LAK, which is run without spin, and only where r²SCAN finds no moment. A moment that gains under 0.01 eV is dropped. That form, and up to two within 0.2 eV of it, were then relaxed with their symmetry held in a large cell of 192 sites at the crystal's own lattice, which chose between them. The resistivity is that of a lone defect in the infinite metal, to all orders in the large cell's self-consistent potential (on 3×3×3 k-points), and is averaged over its equivalent sites and orientations. One at.% is one defect for each 100 of the crystal's atoms. At the Lu site, a separate search in that small cell began with the guest in holes beside the empty site, or in the place of an unlike neighbour that had moved onto it. A few of its lowest new ends were further starts, and were ranked in the large cell too. One is taken if it's lower by about 0.02 eV or more. PBEsol, RPBE and LAK take the same structure, scaled to their own volume of the crystal. It's the cold, dilute limit, with no phonons, clusters or Kondo effect, and with no spin–orbit coupling unless that is named.", "our tests": "In our r²SCAN tests on about ten symmetric defects in six good metals, a denser mesh or a smearing of 0.04 eV changed the resistivity by at most 2%, and a cell of half the size by at most 4% (or 5% for one very weak scatterer). On 28 impurities' places, about twice as many fresh starts of the same kinds found nothing lower by more than about 0.01 eV, but other kinds of start often did. The functionals' spread is no bound on the error. Every guest between the sites also had a separate search, which began with it in a host atom's place. That found a lower form for about one in twelve, all in compounds, and their records give that form or tell of it. About half of all the guests between the sites also had a wider search in VASP, which led to a form lower than ours for about 4% of them, so some of the rest probably have one too. Where H, B, C, N, O, F, P, S, Cl or Ar stands for a host atom, it was also searched from farther off that site. That found a lower form or pair at about one site in five, as their records say. Other guests had that search only in a few roomy hosts. About 600 of the searched sites also had a wider search in VASP, which led to a still lower form or pair at about 4% of them, so some of the rest probably have one too.", "lab check": "This method passed its lab check on elemental metals. The main method differed from the measured residual resistivities of 67 solutes and vacancies, in 12 elemental metals, by 30% on average, where our limit for passing is 35%. The 6 vacancies were off by a factor of 1.6 on average (5 too high), and the 12 solutes in cobalt by a factor of 1.6 on average (11 too low). The worst was a magnetic solute, too low by a factor of 4.9 in r²SCAN, but within a quarter in three other functionals. The main method differed from 6 less certain values, among them Ru's only two, by a factor of 2.3 on average. We found no measurement for Rh, Ir or a compound.", "host": {"formula": "LuSi", "structure": "CrB type", "space group": "Cmcm (63)", "a, b and c in r²SCAN, Å": [4.134, 10.233, 3.75]}, "defects": [{"defect": "C between the sites", "the added resistivity in the dilute limit, in µΩ·cm per at.%, as a mean over directions": {"r²SCAN": 40.6, "PBEsol": 39.6, "RPBE": 40.2, "LAK": 40.2}, "the methods' range, as % of their mean": 2, "that resistivity along each axis, in r²SCAN": {"a": 62.1, "b": 49.6, "c": 10.0}, "that resistivity from the small cell, in r²SCAN": {"relaxed": 40.8}, "the relaxed defect, in r²SCAN": {"nearest atoms' distances from it, Å (and those of their sites in the perfect crystal)": ["2 Si at 2.03 (2.21)", "2 Lu at 2.26 (2.13)", "2 Lu at 2.40 (2.54)"], "largest move of a host atom, Å": 0.19, "swelling of the crystal at a fixed number of sites, Å³, from the stress": 6.0, "Bader charge, e": -2.26, "host atoms' median Bader charges, e": {"Lu": 1.46, "Si": -1.46}}, "search": {"starts": 7, "of which ended in this form": 2, "next lowest ends, in r²SCAN": [{"eV higher, in the small cell": 0.56, "nearest atoms": {"Si": 1, "Lu": 1}, "shortest distance, Å": 1.75}, {"eV higher, in the small cell": 0.85, "nearest atoms": {"Si": 2, "Lu": 2}, "shortest distance, Å": 1.94}, {"eV higher, in the small cell": 1.12, "nearest atoms": {"Si": 1, "Lu": 3}, "shortest distance, Å": 1.87}]}}, {"defect": "C in a hole 2.1 Å from a vacancy on the Lu site", "the added resistivity in the dilute limit, in µΩ·cm per at.%, as a mean over directions": {"r²SCAN": 79.0, "PBEsol": 76.2, "RPBE": 76.4, "LAK": 77.5}, "the methods' range, as % of their mean": 4, "that resistivity along each axis, in r²SCAN": {"a": 133.0, "b": 85.5, "c": 18.9}, "that resistivity from the small cell, in r²SCAN": {"relaxed": 81.3, "with the host's atoms left on their sites": 82.0}, "the relaxed defect, in r²SCAN": {"nearest atoms' distances from it, Å (and those of their sites in the perfect crystal)": ["2 Si at 1.95 (2.22)", "1 Lu at 2.31 (2.19)", "2 Lu at 2.34 (2.52)"], "largest move of a host atom, Å": 0.32, "distance from the site's middle, Å": 2.09, "swelling of the crystal at a fixed number of sites, Å³, from the stress": 2.1, "Bader charge, e": -2.23, "host atoms' median Bader charges, e": {"Lu": 1.46, "Si": -1.46}}, "search": {"starts": 9, "of which ended in this form": 1, "next lowest ends, in r²SCAN": [{"eV higher, in the large cell": 0.15, "nearest atoms": {"Si": 2, "Lu": 3}, "shortest distance, Å": 1.96}, {"eV higher, in the large cell": 0.3, "nearest atoms": {"Si": 2, "Lu": 1}, "shortest distance, Å": 1.87}, {"eV higher, in the small cell": 0.81, "nearest atoms": {"Si": 1}, "shortest distance, Å": 1.8}]}, "doubts": ["Some of these results are doubtful; see the notes after them."], "notes_on_the_results": {"doubts": ["In r²SCAN it lies 0.5 eV above two separate defects, C between the sites and a vacancy on the Lu site, so it's probably only metastable against parting into those."]}}, {"defect": "C on the Si site", "the added resistivity in the dilute limit, in µΩ·cm per at.%, as a mean over directions": {"r²SCAN": 21.1, "PBEsol": 19.0, "RPBE": 20.4, "LAK": 21.5}, "the methods' range, as % of their mean": 12, "that resistivity along each axis, in r²SCAN": {"a": 33.6, "b": 23.2, "c": 6.54}, "that resistivity from the small cell, in r²SCAN": {"relaxed": 20.9, "with the host's atoms left on their sites": 13.6}, "the relaxed defect, in r²SCAN": {"nearest atoms' distances from it, Å (and those of their sites in the perfect crystal)": ["1 Si at 2.10 (2.39)", "2 Lu at 2.45 (2.54)", "1 Lu at 2.48 (2.62)"], "largest move of a host atom, Å": 0.29, "distance from the site's middle, Å": 0.52, "swelling of the crystal at a fixed number of sites, Å³, from the stress": -9.9, "Bader charge, e": -2.0, "host atoms' median Bader charges, e": {"Lu": 1.46, "Si": -1.46}}, "search": {"starts": 7, "of which ended in this form": 4, "next lowest ends, in r²SCAN": [{"eV higher, in the large cell": 0.02, "nearest atoms": {"Si": 2}, "shortest distance, Å": 2.1}, {"eV higher, in the large cell": 0.05, "nearest atoms": {"Lu": 5, "Si": 2}, "shortest distance, Å": 2.34}]}, "doubts": ["Some of these results are doubtful; see the notes after them."], "notes_on_the_results": {"doubts": ["Another form lies within 0.04 eV, and may be the real one."]}}], "where it sits": {"about": "Each place's energy over the lowest one's, in eV, with any host atom that it replaces returned to the crystal. Vibrations are left out, and this doesn't say how much dissolves. The energies depend on the host's chemical potentials, and are given at the two outer bounds, where one of its own point defects costs nothing. A compound that forms a second phase first can stop an eV or more short of either. A functional is left out if those defects lack it, or if in it they would form by themselves. A place that is lowest at both bounds is lowest at any composition, and otherwise these don't settle it.", "at the bound that is rich in Lu": {"between the sites": {"r²SCAN": 1.04, "PBEsol": 1.07, "RPBE": 0.78}, "in a hole 2.1 Å from a vacancy on the Lu site": {"r²SCAN": 5.74, "PBEsol": 6.04, "RPBE": 4.89}, "on the Si site": {"r²SCAN": 0.0, "PBEsol": 0.0, "RPBE": 0.0}}, "at the bound that is rich in Si": {"between the sites": {"r²SCAN": 0.0, "PBEsol": 0.0, "RPBE": 0.0}, "in a hole 2.1 Å from a vacancy on the Lu site": {"r²SCAN": 1.14, "PBEsol": 1.43, "RPBE": 1.03}, "on the Si site": {"r²SCAN": 2.52, "PBEsol": 2.47, "RPBE": 2.31}}, "halfway between those": {"between the sites": {"r²SCAN": 0.0, "PBEsol": 0.0, "RPBE": 0.0}, "in a hole 2.1 Å from a vacancy on the Lu site": {"r²SCAN": 2.92, "PBEsol": 3.2, "RPBE": 2.57}, "on the Si site": {"r²SCAN": 0.74, "PBEsol": 0.7, "RPBE": 0.76}}}, "series": ["The resistivity of C between the sites in conductors for wiring", "The resistivity of foreign atoms between the sites of LuSi", "The resistivity of C in place of an atom in conductors for wiring", "The resistivity of foreign atoms on the Lu site of LuSi", "The resistivity of foreign atoms on the Si site of LuSi"], "structures, in r²SCAN": {"crystal": {"primitive vectors, Å": [[0.0, 0.0, -3.7496], [-4.1341, 0.0, 0.0], [-2.0671, 5.1165, 0.0]], "atoms, Å": ["Lu -4.1341 1.4368 -2.8122", "Lu -2.0671 3.6797 -0.9374", "Si -4.1341 4.3125 -2.8122", "Si -2.0671 0.804 -0.9374"], "supercell, in primitive vectors": [[0, -4, 0], [3, 1, 2], [-3, 1, 2]]}, "C between the sites": {"place in the crystal, Å": [-4.134, 3.147, -0.937], "nearest atoms, from there": ["C 0 0 0", "Si 0 1.124 -1.691", "Si 0 1.124 1.691", "Lu -2.208 0.498 0", "Lu 2.208 0.498 0", "Lu 0 -1.674 -1.722", "Lu 0 -1.674 1.722", "Si 0 2.908 0", "Si -2.159 -2.441 0", "Si 2.159 -2.441 0", "Lu -2.031 0.541 -3.702", "Lu 2.031 0.541 -3.702", "Lu -2.031 0.541 3.702", "Lu 2.031 0.541 3.702", "Lu 2.062 3.389 1.87", "Lu -2.062 3.389 1.87", "Lu 2.062 3.389 -1.87", "Lu -2.062 3.389 -1.87", "Lu 0 -4.591 0", "Si 0 2.799 3.767", "Si 0 2.799 -3.767", "Si -4.168 1.18 -1.901", "Si 4.168 1.18 -1.901", "Si -4.168 1.18 1.901", "Si 4.168 1.18 1.901"]}, "C in a hole 2.1 Å from a vacancy on the Lu site": {"place of the site that lost its atom, Å": [-4.134, 1.437, -2.812], "nearest atoms, from there": ["C -2.013 0.557 0", "Si -1.95 -0.575 -1.586", "Si -1.95 -0.575 1.586", "Si 2.011 -0.659 -1.839", "Si 2.011 -0.659 1.839", "Si 0.079 3.03 0", "Si 2.074 -2.244 0", "Si -2.086 -2.397 0", "Lu -0.009 -2.84 1.863", "Lu -0.009 -2.84 -1.863", "Lu -2.025 2.18 -1.689", "Lu -2.025 2.18 1.689", "Lu 2.069 2.233 -1.857", "Lu 2.069 2.233 1.857", "Lu -0.042 -0.01 -3.721", "Lu -0.042 -0.01 3.721", "Lu 4.156 -0.012 0", "Lu -4.253 0.013 0", "Si -0.005 2.869 -3.703", "Si -0.005 2.869 3.703", "Si 2.073 -2.238 3.74", "Si 2.073 -2.238 -3.74", "Si -2.065 -2.277 3.77", "Si -2.065 -2.277 -3.77", "Si 0.016 4.526 1.877", "Si 0.016 4.526 -1.877", "Si 4.132 2.868 0", "Si -4.208 2.97 0"]}, "C on the Si site": {"place in the crystal, Å": [-4.134, 4.312, -2.812], "nearest atoms, from there": ["C 0 -0.294 0.433", "Si 0 1.366 1.721", "Si 0 1.686 -1.909", "Lu -1.934 -0.586 -1.755", "Lu 1.934 -0.586 -1.755", "Lu 0 -2.747 0.037", "Lu -1.99 -0.657 1.818", "Lu 1.99 -0.657 1.818", "Lu 2.056 2.246 -0.012", "Lu -2.056 2.246 -0.012", "Si 0 0.02 -3.748", "Si 0 -0.006 3.783", "Si -4.106 0.002 0.001", "Si 4.106 0.002 0.001", "Si -2.05 -3.476 -1.855", "Si 2.05 -3.476 -1.855", "Si -2.059 -3.518 1.883", "Si 2.059 -3.518 1.883", "Lu 0 -2.853 -3.741", "Lu 0 -2.899 3.79", "Lu 2.039 2.212 3.707", "Lu -2.039 2.212 3.707", "Lu 0 4.423 1.859", "Si -4.123 1.603 1.87", "Si 4.123 1.603 1.87", "Si -4.12 1.612 -1.871", "Si 4.12 1.612 -1.871"]}}, "run_times": ["r²SCAN relaxation of the perfect crystal in our DFT code (4 atoms): 30 s on 8 vCPUs (AMD EPYC).", "r²SCAN relaxations from several starts, without symmetry, in our DFT code, 5 runs (64 to 65 atoms): 486 to 3,160 s each on 16 vCPUs (AMD EPYC, Intel Xeon, Intel Xeon 6975P-C, Intel Xeon Platinum 8488C).", "r²SCAN search for lower electronic states in our DFT code, 3 runs (64 to 65 atoms): 765 to 1,235 s each on 16 vCPUs (Intel Xeon).", "PBEsol stresses of the perfect crystal, for its volume, in our DFT code (4 atoms): 55 s on 8 vCPUs (AMD EPYC).", "PBEsol search for lower electronic states in our DFT code, 3 runs (64 to 65 atoms): 238 to 513 s each on 16 vCPUs (AMD EPYC, AMD EPYC 9755, Intel Xeon).", "RPBE stresses of the perfect crystal, for its volume, in our DFT code (4 atoms): 52 s on 8 vCPUs (AMD EPYC).", "RPBE search for lower electronic states in our DFT code, 2 runs (64 to 65 atoms): 312 to 478 s each on 16 vCPUs (AMD EPYC, AMD EPYC 9755).", "r²SCAN relaxation in our DFT code, in which at least one calculation stopped for want of memory, 7 runs: 333 to 1,521 s each on 16 vCPUs (AMD EPYC, AMD EPYC 9755, Intel Xeon, Intel Xeon 6975P-C).", "r²SCAN relaxation in our DFT code, 7 runs (192 to 193 atoms): 29 to 44 s each on one H100.", "r²SCAN residual resistivity in our DFT code, 6 runs (64 to 193 atoms): 110 to 1,436 s each on 16 vCPUs (AMD EPYC, AMD EPYC 9755, Intel Xeon).", "PBEsol residual resistivity in our DFT code (193 atoms): 1,082 s on 16 vCPUs (Intel Xeon 6975P-C).", "RPBE residual resistivity in our DFT code (193 atoms): 1,472 s on 16 vCPUs (Intel Xeon Platinum 8488C).", "LAK stresses of the perfect crystal, for its volume, in our DFT code (4 atoms): 60 s on 8 vCPUs (AMD EPYC).", "LAK residual resistivity in our DFT code, in which at least one calculation stopped for want of memory, 3 runs: 69 to 316 s each on 16 vCPUs (AMD EPYC, Intel Xeon).", "LAK residual resistivity in our DFT code, 3 runs (192 to 193 atoms): 35 to 39 s each on one H100.", "r²SCAN single point on the perfect supercell in our DFT code, 2 runs (64 to 192 atoms): 26 to 325 s each on 16 vCPUs (AMD EPYC, Intel Xeon).", "PBEsol single point on the perfect supercell in our DFT code (192 atoms): 92 s on 16 vCPUs (Intel Xeon 6975P-C).", "RPBE single point on the perfect supercell in our DFT code (192 atoms): 166 s on 16 vCPUs (AMD EPYC 9755).", "r²SCAN stresses of the perfect crystal, for its volume, in our DFT code (4 atoms): 90 s on 8 vCPUs (AMD EPYC).", "r²SCAN residual resistivity in our DFT code, in which at least one calculation stopped for want of memory, 2 runs: 101 to 241 s each on 16 vCPUs (Intel Xeon).", "r²SCAN residual resistivity in our DFT code, 2 runs (192 atoms): 34 to 35 s each on one H100.", "PBEsol residual resistivity in our DFT code, in which at least one calculation stopped for want of memory, 2 runs: 101 to 303 s each on 16 vCPUs (AMD EPYC).", "PBEsol residual resistivity in our DFT code, 2 runs (192 atoms): 30 to 37 s each on one H100.", "RPBE residual resistivity in our DFT code, in which at least one calculation stopped for want of memory, 2 runs: 80 to 85 s each on 16 vCPUs (AMD EPYC, AMD EPYC 9R45).", "RPBE residual resistivity in our DFT code, 2 runs (192 atoms): 29 to 32 s each on one H100.", "RPBE search for lower electronic states in our DFT code, in which at least one calculation stopped for want of memory: 636 s on 16 vCPUs (AMD EPYC 9755).", "RPBE search for lower electronic states in our DFT code (64 atoms): 20 s on one H100."]}